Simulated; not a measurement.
{"formula": "AgCoF4", "space_group": "Cmmm", "property": "band gap", "method": {"name": "HSE06, without phonons or spin–orbit coupling", "program": "dft", "known_error": "In our tests on 44 magnetic insulators of 3d metals, HSE06 missed the measured gap, mostly an edge of absorption, by 0.7 eV on average, and was usually too wide."}, "notes": ["Whether the gap is direct is judged in the zone of the magnetic cell, which is twice as large as the crystal's primitive cell and folds its bands.", "The remaining notes are on the crystal's structure and ground state.", "r²SCAN+U can choose the wrong magnetic order, or give one to a crystal that really has none."], "structure": {"cell": {"a": 7.321, "b": 7.324, "c": 3.09}, "sites": [["Ag", "2a", 0, 0, 0], ["Co", "2c", 0.5, 0, 0.5], ["F", "4g", 0.3263, 0, 0], ["F", "4j", 0, 0.2502, 0.5]], "relaxed_in": "r²SCAN+U (U = 2.3 eV on Co)", "starting_structure": "a calculated one from the Open Quantum Materials Database"}, "values": {"band_gap_eV": 2.12, "gap_type": "indirect", "least_direct_gap_eV": 2.23, "sizes_of_the_largest_moments_within_atomic_spheres_μB": {"Co": 3.12, "F": 0.16}}, "ground_state": {"method": "r²SCAN+U", "program": "dft", "energy_above_hull_meV_per_atom": 27, "band_gap_eV": 0.71, "magnetic_order": "antiferromagnetic"}, "notes_on_the_results": {"notes": ["The remaining notes are on the crystal's structure and ground state.", "The crystal's relaxation began in space group C2/m with 6 atoms in the primitive cell, and ended within 0.03 Å of the higher symmetry of space group Cmmm.", "The crystal lies 27 meV per atom above another structure of this formula, one built by analogy with a form of AgPdF₄, in space group P2_1/c."]}, "run_times": {"this_property": ["HSE06 single point with band energies (12 atoms, 48 k-points, bands at 8 k-points, spin-polarised): 35 s on 16 vCPUs (AMD EPYC)."]}}